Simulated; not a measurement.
{"formula": "Nd2Ti2O7", "space_group": "P2_1", "property": "the electronic and static permittivities, Born charges and optical vibrations at Γ", "method": {"name": "the dielectric response, starting from the crystal as relaxed in PBE", "program": "our DFT code", "run_in": "PBE", "as_run": ["Our DFT code calculated the response to a field and the vibrations at Γ by perturbation theory in PBE, for the relaxed crystal."], "by_quantity": ["birefringence: PBE, of the electrons alone, at long wavelengths; in size", "refractive index: PBE, of the electrons alone, at long wavelengths"], "in_general": "Perturbation theory gives the electronic permittivity and, except in most magnets, the Born charges. Where it can't take the ground state's functional, another stands in. Harmonic vibrations give the ions' part. Against measurements, r²SCAN's electronic permittivity was typically 5% off (HSE06's 2%), at worst 31% high or 66% low, and the top frequency 3%. Across 120 crystals, r²SCAN's static permittivity was typically 4% off below 20, and 21% above. Our DFT code gives the electrons' response and force constants. A repeat uses VASP. Our own scripts take slopes where runs give only forces or Berry phases, impose symmetry and sum rules, find the modes, and apply Gonze and Lee's formulas.", "caveats": ["Our PAW files hold the 4f electrons of Nd in the core, as those of a trivalent ion, so its 4f moments and levels are left out unless a method treats that shell by name."]}, "notes": ["Our DFT code calculated the response to a field and the vibrations at Γ by perturbation theory in PBE, for the relaxed crystal."], "structure": {"cell": {"a": 7.693, "b": 5.527, "c": 13.299, "beta": 98.42}, "sites": [["Nd", "2a", 0.1452, 0, 0.0693], ["Nd", "2a", 0.2307, 0.6049, 0.4152], ["Nd", "2a", 0.2823, 0.1182, 0.624], ["Nd", "2a", 0.351, 0.5727, 0.8816], ["Ti", "2a", 0.032, 0.5999, 0.6219], ["Ti", "2a", 0.0702, 0.0707, 0.8205], ["Ti", "2a", 0.414, 0.5616, 0.1738], ["Ti", "2a", 0.4712, 0.1018, 0.3754], ["O", "2a", 0.0199, 0.9223, 0.6824], ["O", "2a", 0.0466, 0.3467, 0.5221], ["O", "2a", 0.0765, 0.8034, 0.905], ["O", "2a", 0.1186, 0.4097, 0.7289], ["O", "2a", 0.1314, 0.2875, 0.9279], ["O", "2a", 0.1733, 0.6669, 0.1918], ["O", "2a", 0.2221, 0.0467, 0.3883], ["O", "2a", 0.2731, 0.6985, 0.593], ["O", "2a", 0.3278, 0.006, 0.8061], ["O", "2a", 0.3716, 0.2785, 0.1133], ["O", "2a", 0.4105, 0.7702, 0.0588], ["O", "2a", 0.4301, 0.4251, 0.3193], ["O", "2a", 0.4652, 0.3478, 0.5241], ["O", "2a", 0.4952, 0.4129, 0.7316]], "relaxed_in": "PBE", "starting_structure": "a measured one from the Crystallography Open Database"}, "values": {"electronic_permittivity": 5.44, "static_permittivity": 41.4, "refractive_index": 2.331, "birefringence": 0.126, "lowest_optical_vibration_at_Γ_in_cm⁻¹": 55, "highest_vibration_at_Γ_without_the_longitudinal_shift_in_cm⁻¹": 786, "highest_vibration_at_Γ_with_the_longitudinal_shift_in_cm⁻¹": 816}, "notes_on_the_results": {"notes": ["Electronic permittivity ε∞, with the ions held: 5.54 along b, and from 5.09 to 5.67 in the plane of a and c, with a mean of 5.44. Well below the gap and above the vibrations, the mean gives a refractive index of 2.331, and the birefringence is 0.126.", "Born charges in e, as means over directions, with their range over an element's sites: Nd +3.89 to +4.35, Ti +5.29 to +5.53, O −2.97 to −2.47.", "Static permittivity, with the ions free and the cell held: 34.9 along b, and from 26.1 to 63.3 in the plane of a and c, with a mean of 41.4. Of the 36.0 that the ions add to the mean, 3.84 comes from the vibration at 197 cm⁻¹ (kinetic energy 58% O, 30% Ti and 12% Nd). The lowest vibration that adds 0.1 or more is at 55 cm⁻¹ (74% Nd, 13% Ti and 13% O), and adds 1.77. The polar vibrations' mean frequency, weighted by what each adds and taken over inverse squares, is 128 cm⁻¹.", "Optical vibrations at Γ, without the longitudinal shift, run from 55 to 786 cm⁻¹, and number 129. The lowest one's kinetic energy is 74% Nd, 13% Ti and 13% O, and the highest one's 86% O and 14% Ti. With the field that a long polar wave brings, the highest frequency in any direction is 816 cm⁻¹."]}, "run_times": {"this_calculation": ["Our DFT code, PBE DFPT Γ-point phonons, permittivity and Born charges with their ground state (44 atoms, 18 k-points, 6×6×6 k-mesh for the field's response in a reduced basis): 87 min on 16 vCPUs (AMD EPYC)."]}}